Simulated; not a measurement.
{"formula": "La4Ge2Bi", "space_group": "I-42d", "property": "magnetic ground state among collinear orders", "method": {"name": "r²SCAN", "program": "dft", "known_error": "On metals with no moment on V to Ni or in an f shell in our tests, it told rightly whether a magnet has a net moment or is an antiferromagnet in 4 of 7, gave moments to 7 of 18 that have no magnetic order, and made weak magnets' moments several times too large. Its competing phases and elements may have used any of our builds. Put on one zero, their energies agreed within 0.13 meV per atom in nine of ten, but about one magnetic run in fifty ended in another state."}, "notes": ["The moments are spins alone, and a site's is that within a sphere whose radius is about 0.4 of its atom's shortest bond.", "The values with spin–orbit coupling rest on a further run, with no atom moved and the spins started along c. All the others leave it out.", "The polarisation is averaged over about 0.1 eV."], "caution": "Some of these results are doubtful; see the notes after them.", "values": {"magnetic_order": "ferromagnetic", "kind_of_order_is_decided_in_this_method": false, "net_moment_μB_per_formula_unit": 0.72, "magnetisation_T": 0.038, "site_moments_μB": {"La": 0.07}, "spin_polarisation_at_fermi_level_percent": 33, "with_spin_orbit": {"net_spin_moment_μB_per_formula_unit": 0.65}, "without_it_on_the_same_k_points": {"net_spin_moment_μB_per_formula_unit": 0.63}, "list_of_orders": [{"order": "parallel spins", "energy_meV_per_magnetic_atom": 0}, {"order": "no moments", "energy_meV_per_magnetic_atom": 2.6}]}, "structure": {"cell": {"a": 9.619, "c": 9.484}, "sites": [["La", "16e", 0.0669, 0.1738, 0.3195], ["Ge", "8d", 0.3684, 0.25, 0.125], ["Bi", "4a", 0, 0, 0]], "relaxed_in": "r²SCAN", "starting_structure": "a calculated one from the Alexandria database"}, "ground_state": {"method": "r²SCAN", "program": "dft", "energy_above_hull_meV_per_atom": 21}, "notes_on_the_results": {"notes": ["By their coarse meshes of k-points, the list's energies can be several meV off.", "The magnetic order is undecided, since the lowest states are too close to rank with confidence. One of them has no moments, and the values are for another. DFT often gives a metal weak moments that the real one lacks, so this one's may not be real.", "This is the lowest state found from seven collinear starts. The list's distances and energies, per La, are from rougher runs with fewer k-points, on the structure relaxed from parallel spins. With the two compared states relaxed and with the full k-points, the best other state lies 1.8 meV per La higher."]}}